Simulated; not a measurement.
{"formula": "BaTa2N4", "space_group": "Cc", "property": "piezoelectric response", "method": {"name": "r²SCAN, from the Berry phases and stresses of strained cells, the Born charges and the vibrations at Γ, at 0 K", "program": "dft", "known_error": "In our tests of r²SCAN on three crystals like wurtzite, d₃₃ was 2 to 20% from the measured one, and a soft crystal's coefficients, or those whose electrons' and atoms' parts largely cancel, can be much further off."}, "notes": ["The coefficients are the independent ones of one domain, in Voigt's notation, with x along a and y in the plane of a and b. e is for a held strain, and d for a free crystal. Both change sign in the inverted crystal.", "The values leave out spin–orbit coupling.", "The remaining notes are on the crystal's structure and ground state.", "The gap in r²SCAN is typically 20 to 30% too narrow, by our tests."], "caution": "The crystal's structure or ground state is in some doubt; see the notes after the results.", "structure": {"cell": {"a": 8.543, "b": 13.991, "c": 6.14, "beta": 132.33}, "sites": [["Ba", "4a", 0, 0.1111, 0], ["Ta", "4a", 0.0827, 0.4337, 0.7185], ["Ta", "4a", 0.266, 0.2245, 0.7566], ["N", "4a", 0.0222, 0.2399, 0.3421], ["N", "4a", 0.1903, 0.4821, 0.5446], ["N", "4a", 0.2236, 0.3175, 0.9411], ["N", "4a", 0.2824, 0.0967, 0.9079]], "relaxed_in": "r²SCAN", "starting_structure": "a calculated one from the Alexandria database"}, "values": {"largest_longitudinal_e_C_per_m2": 0.99, "largest_longitudinal_d_pC_per_N": 46.4, "largest_shear_d_pC_per_N": 110, "size_of_hydrostatic_d_pC_per_N": 37.7, "largest_longitudinal_g_mV_m_per_N": 310, "largest_thickness_coupling_k2_percent": 14.4, "largest_shear_thickness_coupling_k2_percent": 25.8, "largest_clamped_film_e31f_C_per_m2": 1.31, "largest_harvesting_figure_GPa": 12.9, "e_C_per_m2": {"e11": 0.44, "e12": -0.67, "e13": -0.18, "e15": -0.14, "e24": -0.3, "e26": -0.69, "e31": -0.14, "e32": -0.29, "e33": -0.95, "e35": -0.11}, "d_pC_per_N": {"d11": 45.1, "d12": -40.4, "d13": -31.6, "d15": -15.8, "d24": -9.4, "d26": -27.5, "d31": 34.7, "d32": -19.3, "d33": -41.8, "d35": -10.9}, "elastic_constants_GPa": {"C11": 79.9, "C12": 35.7, "C13": 52.1, "C22": 44.5, "C23": 17.1, "C33": 58.1, "C44": 32.8, "C55": 32.8, "C66": 25.1, "C15": 4.9, "C25": -3.8, "C35": 0.0, "C46": -0.2}}, "ground_state": {"method": "r²SCAN", "program": "dft", "energy_above_hull_meV_per_atom": 34, "magnetic_order": "none"}, "notes_on_the_results": {"notes": ["The longitudinal e is largest in size along (x, y, z) = (0.17, 0.00, 0.99), at −0.99 C/m². Of that, +0.60 comes from the electrons with the atoms held, and −1.59 from the atoms' shifts.", "A plate's most nearly longitudinal thickness vibration has a coupling k² of up to 14.4%, with the plate's normal along (x, y, z) = (0.04, 0.00, 1.00). Along it, the static permittivity with the cell held is 10.8, and the stiffness against stretching is 58 GPa. A shear thickness vibration's k² is up to 25.8%, with the normal along (x, y, z) = (0.70, 0.00, 0.71). Its motion is along (x, y, z) = (−0.66, 0.00, 0.75), with an e of 0.53 C/m² in size and a stiffness at zero field of 7.8 GPa. The static permittivity along that normal is 11.8.", "In a film that its substrate holds in the plane, the transverse coefficient e₃₁,f, which is the charge on its faces for a stretch in the plane, is up to 1.31 C/m² in size, with the film's normal along (x, y, z) = (0.79, 0.24, 0.57). With that normal, e₃₁,f is −1.31 C/m² for a stretch along (x, y, z) = (0.12, 0.84, −0.53), against −0.29 for one across that. Of the −1.31, +0.80 comes from the electrons with the atoms held, and −2.11 from the atoms' shifts. The harvesting figure e₃₁,f²/ε is up to 12.9 GPa, with the normal along (x, y, z) = (0.80, 0.24, 0.54), where e₃₁,f is 1.30 C/m² in size and the film's relative permittivity is 14.8.", "In size, the largest longitudinal d is 46.4 pC/N, along (x, y, z) = (0.20, 0.00, 0.98). The largest voltage coefficient g of a plate with electrodes on its faces, which is d over the free crystal's permittivity, both along its normal, is 310 mV m/N, along (x, y, z) = (0.08, 0.00, 1.00). The largest shear coefficient of any cut is 110 pC/N in size, with the field along (x, y, z) = (0.75, 0.00, 0.66), and the shear in a plane that contains the field. The hydrostatic coefficient, which is the polarisation that an equal pressure on all sides gives, is 37.7 pC/N in size.", "The remaining notes are on the crystal's structure and ground state.", "The crystal lies 34 meV per atom above another structure of this formula, one from the Materials Project in space group Pa-3."]}, "run_times": {"this_property": ["r²SCAN DFPT Γ-point phonons, permittivity and Born charges with their ground state (14 atoms, 32 k-points, further k-points of its own for the field's response): 33 s on 16 vCPUs (AMD EPYC).", "r²SCAN single point with Berry-phase polarisation, 9 runs (14 atoms, 4×4×4 k-mesh): 20 to 35 s each on 4 vCPUs (Intel Xeon), summing to 4.0 min.", "Together these used 25 vCPU-minutes."]}}